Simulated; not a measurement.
{"material": "YCu₂ on 6H-SiC(000-1)", "family": "contacts to silicon carbide", "design": {"semiconductor": "6H-SiC", "face": "(000-1)", "contact": "YCu2"}, "name": "YCu₂ on 6H-SiC(000-1)", "semiconductor": "6H-SiC", "semiconductor_face": "(000-1)", "contact": "YCu2", "contact_structure": "relaxed from COD 2310298", "contact_space_group": "Imma", "spin": "none, so any magnetic order is left out", "terminating_element": null, "segregated_element": null, "method": "Periodic cells of alternating semiconductor and contact, each with two interfaces and its own orientation of the contact, which takes the strain. The learned potential PET-MAD chose each cell's endings and arrangement. Our DFT code then relaxed all but the semiconductor's middle in r²SCAN (PAW, 480 eV). A barrier joins r²SCAN's Fermi level to the bulk's HSE06 band edges through the electrostatic potential in that middle, with spin–orbit coupling in the valence edge. It is the named face's, and the interface energy is the mean of that face's and the opposite one's. The interface energy is against the bulk semiconductor and the strained contact, whose strain energy is the learned potential's, at the chemical potentials given, which are in the middle of any range that is left free, and against the pure element for any added atoms. That with no reservoir has each cell at the potentials that favour it least, of those that the two crystals allow. A relaxation has settled once its forces are under 0.12 eV/Å and the next step promises under 0.03 eV, or once they are under 0.35 eV/Å and two steps have gained under 0.03 eV.", "check_against_measurements": {"summary": "This method failed its comparison with measurements on such contacts. Against 8 published barriers of cleanly laid or reacted contacts on bare 6H-SiC, it was 0.39 eV off (root mean square), and 0.18 eV too high on average. Seven more, on oxygen-covered 3C-SiC, were 0.71 eV too low. Over all 15, the difference between two contacts was 0.51 eV off, which is worse than the 0.41 eV of predicting none, and had the right sign in only 12 of 23 pairs that differ by 0.2 eV or more. Most compounds, and interface energies, are unchecked. The calculated gaps are 0.11 to 0.14 eV under the measured ones in Hara's thesis (Kyoto University). So these values are this method's, and aren't known to be a real contact's.", "properties": {}}, "notes": ["on this polar face the barrier is rough, as the potential's slope in the semiconductor's middle is followed in a straight line to the face", "every interface is clean and at 0 K; the search lets the outer 3 to 4 Å of each crystal mix, which for a reactive metal can take up most or all of the contact, as that may be only 11 Å thick", "the search is short and can miss the lowest arrangement, and the barriers have no image lowering or band bending", "the k-mesh is shifted to leave out the zone's centre, so states at a band's very edge aren't sampled; a negative barrier means that the Fermi level lies in the band, and its size is rough", "VASP supplied the band edges' small steps from the k-mesh to the true extrema, and the spin–orbit shift", "the search could add or remove outer atoms, so the element that meets the contact needn't be the one that usually ends this face"], "caution": "Some of these results are doubtful; see the notes after them.", "electron_barrier_eV": 1.7, "hole_barrier_eV": 1.21, "hse06_band_gap_eV": 2.91, "interface_energy_J_per_m2": 1.2, "interface_energy_with_no_reservoir_J_per_m2": 1.43, "values_are": "means over the cells", "cells_without_a_result": 0, "barrier_standard_error_eV": 0.14, "barrier_standard_error_is": "from the 0.27 eV by which such a contact's cells usually scatter", "chemical_potentials_against_the_elements_eV": {"Si": -0.36, "C": -0.36, "Y": -0.39, "Cu": -0.19}, "cells": [{"contact_face": "(112)", "contact_strains_percent": [0.9, -1.8], "area_angstrom2": 41.0, "formula": "C40Cu21Si44Y13", "electron_barrier_eV": 1.92, "hole_barrier_eV": 0.99, "interface_energy_J_per_m2": 1.17, "rough_electron_barrier_at_the_opposite_face_eV": 0.93, "k_mesh": [6, 4, 1], "largest_force_eV_per_angstrom": 0.05, "relaxation_settled": true, "thickest_mixed_layer_angstrom": 2.7, "contact_atoms": 34, "contact_atoms_over_3.6_angstrom_from_the_semiconductors": 19, "structure_from_the_learned_potential": {"lattice_angstrom": [[4.615, 2.664, 0.0], [-6.153, 5.329, 0.0], [4.738, -1.548, 37.487]], "species": ["Y", "Cu", "Cu", "Cu", "Y", "Cu", "Y", "Si", "Cu", "Si", "Si", "Si", "Si", "Si", "C", "C", "C", "C", "C", "Si", "Si", "Si", "Si", "Si", "C", "C", "C", "C", "C", "Si", "Si", "Si", "Si", "Si", "C", "C", "C", "C", "C", "Si", "Si", "Si", "Si", "Si", "C", "C", "C", "C", "C", "Si", "Si", "Si", "Si", "Si", "C", "C", "C", "C", "C", "Si", "Si", "Si", "Si", "Si", "C", "C", "C", "C", "C", "Si", "Si", "Si", "Si", "Si", "C", "C", "C", "C", "C", "Si", "Si", "Si", "Si", "Si", "C", "C", "C", "C", "C", "Cu", "Y", "Y", "Si", "Si", "Si", "Y", "Cu", "Cu", "Cu", "Y", "Cu", "Y", "Cu", "Cu", "Y", "Cu", "Cu", "Y", "Cu", "Cu", "Y", "Cu", "Cu", "Y", "Cu", "Cu", "Y", "Cu"], "cartesian_positions_angstrom": [[0.084, 5.294, -15.099], [1.678, 2.586, -15.08], [-2.141, 7.091, -14.595], [-1.954, 4.028, -13.119], [-4.319, 5.765, -13.054], [0.256, 2.987, -12.984], [2.974, 3.656, -12.725], [0.712, 5.437, -12.414], [-1.55, 6.314, -12.237], [0.07, 1.857, -10.52], [-1.576, 4.422, -10.449], [-3.019, 7.065, -10.421], [-4.617, 4.345, -10.333], [1.46, 4.508, -10.311], [3.084, 3.58, -9.918], [-4.598, 6.196, -9.861], [-0.031, 3.559, -9.742], [-1.541, 6.181, -9.698], [-3.064, 3.573, -9.656], [3.084, 3.565, -7.932], [-4.609, 6.213, -7.909], [-0.013, 3.555, -7.862], [-1.539, 6.204, -7.829], [-3.072, 3.563, -7.806], [1.55, 2.665, -7.301], [-0.001, 0.012, -7.289], [-1.534, 2.653, -7.243], [-3.088, 5.342, -7.227], [-0.001, 5.324, -7.222], [-3.082, 5.336, -5.337], [-1.535, 2.657, -5.345], [-0.0, 5.327, -5.335], [0.0, 0.007, -5.365], [1.545, 2.665, -5.371], [1.533, 0.894, -4.728], [-3.074, 3.554, -4.72], [-1.539, 6.224, -4.724], [3.078, 3.548, -4.728], [0.005, 3.547, -4.726], [1.538, 0.888, -2.831], [-3.077, 3.553, -2.831], [-1.538, 6.217, -2.831], [3.077, 3.553, -2.831], [0.0, 3.553, -2.831], [0.0, 1.776, -2.204], [-4.615, 4.441, -2.204], [-3.077, 7.105, -2.204], [1.538, 4.441, -2.204], [-1.538, 4.441, -2.204], [0.0, 1.776, -0.317], [-4.615, 4.441, -0.317], [-3.077, 7.105, -0.317], [1.538, 4.441, -0.317], [-1.538, 4.441, -0.317], [-3.077, 5.329, 0.307], [-1.538, 2.664, 0.307], [0.0, 5.329, 0.307], [0.0, 0.0, 0.307], [1.538, 2.664, 0.307], [-3.077, 5.329, 2.2], [-1.538, 2.664, 2.2], [0.0, 5.329, 2.2], [0.0, 0.0, 2.2], [1.538, 2.664, 2.2], [0.0, 1.776, 2.831], [-4.615, 4.441, 2.831], [-3.077, 7.105, 2.831], [1.538, 4.441, 2.831], [-1.538, 4.441, 2.831], [-0.008, 1.778, 4.726], [-4.609, 4.44, 4.717], [-3.072, 7.097, 4.726], [1.527, 4.437, 4.723], [-1.529, 4.438, 4.724], [1.534, 0.892, 5.334], [-3.066, 3.547, 5.338], [-1.522, 6.216, 5.341], [3.057, 3.546, 5.333], [-0.001, 3.548, 5.373], [-3.066, 3.605, 7.238], [-4.648, 6.17, 7.228], [3.055, 3.552, 7.218], [-1.477, 6.191, 7.258], [-0.016, 3.562, 7.3], [4.572, 2.658, 7.831], [-3.064, 5.35, 7.819], [0.051, 5.331, 7.904], [-1.54, 2.64, 7.904], [1.521, 2.659, 7.949], [-0.026, 1.724, 9.302], [-3.083, 6.946, 9.539], [1.516, 4.922, 9.747], [0.176, 0.634, 11.356], [-3.734, 4.93, 11.605], [0.664, 2.919, 12.094], [-1.002, 5.549, 12.383], [2.984, 2.156, 12.453], [-3.038, 3.973, 13.669], [-0.654, 3.328, 14.108], [1.043, 0.651, 14.137], [-2.413, 6.559, 14.731], [2.119, 3.867, 14.707], [-0.154, 5.689, 15.166], [-0.017, 2.33, 16.276], [-2.272, 4.158, 16.539], [2.293, 1.586, 16.714], [0.525, 4.656, 17.295], [-1.099, 7.346, 17.443], [2.841, 3.934, 17.659], [-3.212, 5.802, 18.833], [0.7, 2.388, 19.118], [-0.89, 5.033, 19.289], [3.455, 2.876, 19.843], [-2.725, 2.848, 20.047], [-4.957, 4.751, 20.227], [-0.269, 3.995, 21.498], [-2.481, 5.943, 21.609], [2.054, 3.238, 21.952]]}, "structure_relaxed_in_r2scan": {"lattice_angstrom": [[4.615, 2.664, 0.0], [-6.153, 5.329, 0.0], [4.548, -1.525, 37.557]], "species": ["Y", "Cu", "Cu", "Cu", "Y", "Cu", "Y", "Si", "Cu", "Si", "Si", "Si", "Si", "Si", "C", "C", "C", "C", "C", "Si", "Si", "Si", "Si", "Si", "C", "C", "C", "C", "C", "Si", "Si", "Si", "Si", "Si", "C", "C", "C", "C", "C", "Si", "Si", "Si", "Si", "Si", "C", "C", "C", "C", "C", "Si", "Si", "Si", "Si", "Si", "C", "C", "C", "C", "C", "Si", "Si", "Si", "Si", "Si", "C", "C", "C", "C", "C", "Si", "Si", "Si", "Si", "Si", "C", "C", "C", "C", "C", "Si", "Si", "Si", "Si", "Si", "C", "C", "C", "C", "C", "Cu", "Y", "Y", "Si", "Si", "Si", "Y", "Cu", "Cu", "Cu", "Y", "Cu", "Y", "Cu", "Cu", "Y", "Cu", "Cu", "Y", "Cu", "Cu", "Y", "Cu", "Cu", "Y", "Cu", "Cu", "Y", "Cu"], "cartesian_positions_angstrom": [[0.222, 5.223, -15.159], [1.843, 2.53, -15.153], [-2.017, 7.049, -14.632], [-1.89, 4.002, -13.027], [-4.261, 5.723, -13.125], [0.331, 2.902, -13.135], [2.996, 3.647, -12.694], [0.668, 5.36, -12.455], [-1.494, 6.333, -12.267], [0.07, 1.848, -10.513], [-1.589, 4.441, -10.447], [-3.038, 7.057, -10.434], [-4.655, 4.378, -10.342], [1.444, 4.525, -10.332], [3.068, 3.582, -9.921], [-4.612, 6.205, -9.817], [-0.039, 3.567, -9.753], [-1.558, 6.19, -9.671], [-3.09, 3.59, -9.67], [3.073, 3.564, -7.936], [-4.616, 6.215, -7.893], [-0.022, 3.558, -7.873], [-1.551, 6.208, -7.82], [-3.086, 3.57, -7.817], [1.538, 2.671, -7.292], [-0.012, 0.015, -7.274], [-1.546, 2.657, -7.251], [-3.095, 5.34, -7.213], [-0.008, 5.326, -7.22], [-3.087, 5.335, -5.333], [-1.54, 2.658, -5.352], [-0.005, 5.327, -5.337], [-0.008, 0.01, -5.36], [1.539, 2.667, -5.369], [1.529, 0.895, -4.726], [-3.077, 3.553, -4.719], [-1.542, 6.225, -4.721], [3.071, 3.552, -4.726], [-0.001, 3.548, -4.726], [1.538, 0.888, -2.831], [-3.077, 3.553, -2.831], [-1.538, 6.217, -2.831], [3.077, 3.553, -2.831], [0.0, 3.553, -2.831], [0.0, 1.776, -2.204], [-4.615, 4.441, -2.204], [-3.077, 7.105, -2.204], [1.538, 4.441, -2.204], [-1.538, 4.441, -2.204], [0.0, 1.776, -0.317], [-4.615, 4.441, -0.317], [-3.077, 7.105, -0.317], [1.538, 4.441, -0.317], [-1.538, 4.441, -0.317], [-3.077, 5.329, 0.307], [-1.538, 2.664, 0.307], [0.0, 5.329, 0.307], [0.0, 0.0, 0.307], [1.538, 2.664, 0.307], [-3.077, 5.329, 2.2], [-1.538, 2.664, 2.2], [0.0, 5.329, 2.2], [0.0, 0.0, 2.2], [1.538, 2.664, 2.2], [0.0, 1.776, 2.831], [-4.615, 4.441, 2.831], [-3.077, 7.105, 2.831], [1.538, 4.441, 2.831], [-1.538, 4.441, 2.831], [-0.006, 1.785, 4.724], [-4.609, 4.449, 4.721], [-3.072, 7.107, 4.724], [1.529, 4.446, 4.721], [-1.529, 4.447, 4.725], [1.535, 0.902, 5.338], [-3.064, 3.556, 5.34], [-1.523, 6.228, 5.343], [3.058, 3.555, 5.329], [0.001, 3.555, 5.362], [-3.065, 3.622, 7.235], [-4.639, 6.193, 7.229], [3.069, 3.575, 7.212], [-1.48, 6.206, 7.253], [-0.014, 3.581, 7.278], [4.581, 2.69, 7.835], [-3.063, 5.361, 7.823], [0.043, 5.348, 7.891], [-1.521, 2.656, 7.899], [1.523, 2.682, 7.952], [-0.008, 1.779, 9.382], [-3.063, 6.964, 9.52], [1.515, 4.874, 9.676], [0.26, 0.571, 11.366], [-3.67, 4.91, 11.597], [0.722, 2.855, 12.036], [-0.933, 5.528, 12.348], [3.049, 2.151, 12.47], [-3.022, 4.001, 13.685], [-0.635, 3.28, 14.074], [1.021, 0.632, 14.144], [-2.415, 6.538, 14.725], [2.118, 3.84, 14.728], [-0.151, 5.678, 15.151], [-0.055, 2.285, 16.263], [-2.289, 4.131, 16.535], [2.246, 1.529, 16.718], [0.505, 4.639, 17.284], [-1.15, 7.325, 17.438], [2.807, 3.914, 17.693], [-3.23, 5.737, 18.84], [0.686, 2.337, 19.13], [-0.914, 4.995, 19.295], [3.441, 2.833, 19.862], [-2.748, 2.813, 20.025], [-4.977, 4.736, 20.249], [-0.276, 3.918, 21.486], [-2.489, 5.861, 21.666], [2.019, 3.171, 21.99]]}}, {"contact_face": "(101)", "contact_strains_percent": [2.8, -3.1], "area_angstrom2": 57.4, "formula": "C64Cu28Si63Y16", "electron_barrier_eV": 1.5, "hole_barrier_eV": 1.41, "interface_energy_J_per_m2": 1.19, "rough_electron_barrier_at_the_opposite_face_eV": 1.01, "k_mesh": [6, 4, 1], "largest_force_eV_per_angstrom": 0.064, "relaxation_settled": true, "thickest_mixed_layer_angstrom": 0.3, "contact_atoms": 44, "contact_atoms_over_3.6_angstrom_from_the_semiconductors": 29, "structure_from_the_learned_potential": {"lattice_angstrom": [[4.615, 2.664, 0.0], [-7.692, 7.993, 0.0], [2.051, 0.391, 36.647]], "species": ["Cu", "Cu", "Cu", "Cu", "Y", "Y", "Y", "Y", "C", "Cu", "Cu", "Cu", "Si", "Si", "Si", "Si", "Si", "Si", "Si", "C", "C", "C", "C", "C", "C", "C", "Si", "Si", "Si", "Si", "Si", "Si", "Si", "C", "C", "C", "C", "C", "C", "C", "Si", "Si", "Si", "Si", "Si", "Si", "Si", "C", "C", "C", "C", "C", "C", "C", "Si", "Si", "Si", "Si", "Si", "Si", "Si", "C", "C", "C", "C", "C", "C", "C", "Si", "Si", "Si", "Si", "Si", "Si", "Si", "C", "C", "C", "C", "C", "C", "C", "Si", "Si", "Si", "Si", "Si", "Si", "Si", "C", "C", "C", "C", "C", "C", "C", "Si", "Si", "Si", "Si", "Si", "Si", "Si", "C", "C", "C", "C", "C", "C", "C", "Si", "Si", "Si", "Si", "Si", "Si", "Si", "C", "C", "C", "C", "C", "C", "C", "Si", "Si", "Si", "Si", "Si", "Si", "Si", "C", "C", "C", "C", "C", "C", "C", "Cu", "Y", "Y", "Y", "Y", "Cu", "Cu", "Cu", "Cu", "Cu", "Cu", "Cu", "Cu", "Y", "Y", "Y", "Y", "Cu", "Cu", "Cu", "Cu", "Cu", "Cu", "Cu", "Cu", "Y", "Y", "Y", "Y", "Cu", "Cu", "Cu", "Cu"], "cartesian_positions_angstrom": [[-5.118, 8.195, -14.542], [1.238, 5.639, -14.517], [-1.382, 6.716, -14.425], [0.405, 1.342, -14.316], [-0.775, 3.92, -13.37], [-2.852, 9.034, -13.021], [-4.116, 5.87, -13.01], [2.533, 3.383, -12.916], [0.148, 1.838, -12.402], [-5.802, 8.606, -12.243], [1.058, 5.875, -12.142], [-1.446, 6.434, -12.013], [0.015, 1.796, -10.548], [-4.612, 9.738, -10.433], [-6.094, 7.122, -10.414], [-3.025, 7.12, -10.373], [-1.59, 4.461, -10.383], [1.467, 4.46, -10.358], [0.009, 7.082, -10.276], [3.068, 3.56, -9.886], [-3.041, 8.902, -9.814], [-0.051, 3.535, -9.783], [1.528, 0.902, -9.774], [-4.573, 6.222, -9.778], [-3.077, 3.552, -9.674], [-1.539, 6.218, -9.667], [3.071, 3.555, -7.928], [1.536, 0.896, -7.89], [-0.017, 3.547, -7.882], [-3.066, 8.893, -7.89], [-4.601, 6.222, -7.86], [-3.076, 3.547, -7.809], [-1.538, 6.214, -7.808], [1.539, 2.672, -7.281], [-0.006, 0.008, -7.282], [-4.609, 8.003, -7.274], [-1.534, 8.008, -7.25], [-1.535, 2.648, -7.248], [-0.002, 5.315, -7.226], [-3.081, 5.331, -7.218], [-4.613, 7.999, -5.36], [-3.079, 5.33, -5.33], [-1.538, 8.003, -5.347], [-1.533, 2.656, -5.349], [0.0, 5.322, -5.336], [-0.003, 0.004, -5.367], [1.542, 2.667, -5.368], [1.537, 0.89, -4.736], [-4.616, 6.224, -4.72], [-3.078, 8.886, -4.728], [-3.074, 3.548, -4.718], [-1.537, 6.222, -4.718], [3.076, 3.549, -4.725], [0.003, 3.546, -4.721], [1.538, 0.888, -2.831], [-4.615, 6.217, -2.831], [-3.077, 8.882, -2.831], [-3.077, 3.553, -2.831], [-1.538, 6.217, -2.831], [3.077, 3.553, -2.831], [0.0, 3.553, -2.831], [0.0, 1.776, -2.204], [-6.153, 7.105, -2.204], [-4.615, 9.77, -2.204], [0.0, 7.105, -2.204], [-3.077, 7.105, -2.204], [1.538, 4.441, -2.204], [-1.538, 4.441, -2.204], [0.0, 1.776, -0.317], [-6.153, 7.105, -0.317], [-4.615, 9.77, -0.317], [0.0, 7.105, -0.317], [-3.077, 7.105, -0.317], [1.538, 4.441, -0.317], [-1.538, 4.441, -0.317], [-4.615, 7.993, 0.307], [-3.077, 5.329, 0.307], [-1.538, 7.993, 0.307], [-1.538, 2.664, 0.307], [0.0, 5.329, 0.307], [0.0, 0.0, 0.307], [1.538, 2.664, 0.307], [-4.615, 7.993, 2.2], [-3.077, 5.329, 2.2], [-1.538, 7.993, 2.2], [-1.538, 2.664, 2.2], [0.0, 5.329, 2.2], [0.0, 0.0, 2.2], [1.538, 2.664, 2.2], [0.0, 1.776, 2.831], [-6.153, 7.105, 2.831], [-4.615, 9.77, 2.831], [0.0, 7.105, 2.831], [-3.077, 7.105, 2.831], [1.538, 4.441, 2.831], [-1.538, 4.441, 2.831], [0.0, 1.774, 4.725], [-6.156, 7.106, 4.722], [-4.619, 9.768, 4.722], [0.002, 7.103, 4.719], [-3.078, 7.106, 4.718], [1.54, 4.437, 4.724], [-1.538, 4.434, 4.718], [1.536, 0.887, 5.358], [-4.615, 6.218, 5.342], [-3.082, 8.885, 5.346], [-3.076, 3.547, 5.35], [-1.538, 6.211, 5.331], [3.08, 3.548, 5.356], [0.002, 3.549, 5.351], [-1.541, 6.198, 7.211], [-4.616, 6.218, 7.229], [-3.091, 8.884, 7.235], [0.005, 3.556, 7.242], [3.091, 3.547, 7.249], [-3.081, 3.544, 7.242], [-6.15, 8.881, 7.253], [-1.551, 7.978, 7.796], [-3.079, 5.322, 7.839], [-1.527, 2.658, 7.857], [1.546, 2.67, 7.868], [-0.01, 5.328, 7.862], [-4.619, 7.993, 7.873], [-7.681, 7.991, 7.893], [-1.586, 7.958, 9.658], [-3.124, 5.346, 9.74], [-1.536, 2.675, 9.748], [1.578, 2.679, 9.761], [-0.035, 5.365, 9.779], [-4.62, 7.946, 9.798], [-7.628, 7.965, 9.818], [-3.081, 3.552, 10.356], [-4.67, 6.169, 10.342], [-0.015, 3.575, 10.414], [-1.582, 6.214, 10.418], [-3.051, 8.838, 10.424], [3.118, 3.552, 10.447], [1.577, 0.929, 10.459], [1.472, 4.489, 11.72], [0.044, 1.914, 12.248], [-1.126, 7.982, 12.337], [-4.375, 9.448, 12.365], [-2.042, 4.57, 12.339], [0.313, 5.374, 13.715], [-3.702, 6.88, 13.734], [-6.221, 7.82, 13.772], [2.419, 4.152, 13.861], [-0.653, 3.244, 14.823], [-4.416, 4.832, 14.855], [1.628, 2.08, 14.84], [-2.31, 8.502, 14.919], [-1.894, 5.739, 15.874], [4.178, 3.028, 15.915], [1.384, 4.97, 16.356], [-4.807, 7.57, 16.293], [1.652, 2.113, 17.32], [-4.485, 4.801, 17.341], [-0.686, 3.187, 17.338], [-2.261, 8.511, 17.366], [-0.667, 5.406, 18.521], [-6.824, 8.07, 18.569], [-3.02, 6.449, 18.525], [3.124, 3.798, 18.528], [-2.743, 3.657, 19.634], [-4.283, 8.99, 19.59], [0.599, 2.837, 19.951], [-0.982, 8.204, 20.001], [-6.762, 8.056, 21.103], [-0.681, 5.411, 21.002], [3.181, 3.747, 21.011], [-3.071, 6.398, 20.986]]}, "structure_relaxed_in_r2scan": {"lattice_angstrom": [[4.615, 2.664, 0.0], [-7.692, 7.993, 0.0], [2.054, 0.427, 36.719]], "species": ["Cu", "Cu", "Cu", "Cu", "Y", "Y", "Y", "Y", "C", "Cu", "Cu", "Cu", "Si", "Si", "Si", "Si", "Si", "Si", "Si", "C", "C", "C", "C", "C", "C", "C", "Si", "Si", "Si", "Si", "Si", "Si", "Si", "C", "C", "C", "C", "C", "C", "C", "Si", "Si", "Si", "Si", "Si", "Si", "Si", "C", "C", "C", "C", "C", "C", "C", "Si", "Si", "Si", "Si", "Si", "Si", "Si", "C", "C", "C", "C", "C", "C", "C", "Si", "Si", "Si", "Si", "Si", "Si", "Si", "C", "C", "C", "C", "C", "C", "C", "Si", "Si", "Si", "Si", "Si", "Si", "Si", "C", "C", "C", "C", "C", "C", "C", "Si", "Si", "Si", "Si", "Si", "Si", "Si", "C", "C", "C", "C", "C", "C", "C", "Si", "Si", "Si", "Si", "Si", "Si", "Si", "C", "C", "C", "C", "C", "C", "C", "Si", "Si", "Si", "Si", "Si", "Si", "Si", "C", "C", "C", "C", "C", "C", "C", "Cu", "Y", "Y", "Y", "Y", "Cu", "Cu", "Cu", "Cu", "Cu", "Cu", "Cu", "Cu", "Y", "Y", "Y", "Y", "Cu", "Cu", "Cu", "Cu", "Cu", "Cu", "Cu", "Cu", "Y", "Y", "Y", "Y", "Cu", "Cu", "Cu", "Cu"], "cartesian_positions_angstrom": [[-5.073, 8.189, -14.585], [1.198, 5.632, -14.601], [-1.377, 6.706, -14.517], [0.408, 1.329, -14.305], [-0.846, 3.89, -13.415], [-2.813, 9.037, -13.096], [-4.096, 5.836, -13.025], [2.504, 3.374, -12.885], [0.15, 1.836, -12.404], [-5.743, 8.571, -12.31], [1.014, 5.825, -12.219], [-1.463, 6.427, -12.092], [0.022, 1.801, -10.543], [-4.607, 9.725, -10.438], [-6.097, 7.118, -10.436], [-3.025, 7.116, -10.392], [-1.58, 4.475, -10.398], [1.47, 4.489, -10.354], [0.004, 7.08, -10.305], [3.067, 3.56, -9.89], [-3.043, 8.895, -9.804], [-0.039, 3.544, -9.777], [1.527, 0.9, -9.762], [-4.579, 6.222, -9.78], [-3.072, 3.572, -9.666], [-1.537, 6.222, -9.658], [3.068, 3.554, -7.932], [1.535, 0.894, -7.889], [-0.018, 3.546, -7.884], [-3.064, 8.89, -7.892], [-4.599, 6.221, -7.867], [-3.078, 3.555, -7.809], [-1.538, 6.217, -7.807], [1.538, 2.672, -7.274], [-0.009, 0.007, -7.279], [-4.608, 8.002, -7.268], [-1.532, 8.009, -7.243], [-1.539, 2.648, -7.246], [-0.002, 5.317, -7.221], [-3.08, 5.334, -7.209], [-4.613, 7.998, -5.361], [-3.081, 5.332, -5.328], [-1.538, 8.004, -5.346], [-1.535, 2.655, -5.35], [-0.001, 5.321, -5.336], [-0.005, 0.003, -5.368], [1.54, 2.668, -5.366], [1.536, 0.889, -4.735], [-4.617, 6.225, -4.716], [-3.079, 8.887, -4.726], [-3.074, 3.55, -4.717], [-1.537, 6.223, -4.716], [3.076, 3.548, -4.724], [0.001, 3.546, -4.72], [1.538, 0.888, -2.831], [-4.615, 6.217, -2.831], [-3.077, 8.882, -2.831], [-3.077, 3.553, -2.831], [-1.538, 6.217, -2.831], [3.077, 3.553, -2.831], [0.0, 3.553, -2.831], [0.0, 1.776, -2.204], [-6.153, 7.105, -2.204], [-4.615, 9.77, -2.204], [0.0, 7.105, -2.204], [-3.077, 7.105, -2.204], [1.538, 4.441, -2.204], [-1.538, 4.441, -2.204], [0.0, 1.776, -0.317], [-6.153, 7.105, -0.317], [-4.615, 9.77, -0.317], [0.0, 7.105, -0.317], [-3.077, 7.105, -0.317], [1.538, 4.441, -0.317], [-1.538, 4.441, -0.317], [-4.615, 7.993, 0.307], [-3.077, 5.329, 0.307], [-1.538, 7.993, 0.307], [-1.538, 2.664, 0.307], [0.0, 5.329, 0.307], [0.0, 0.0, 0.307], [1.538, 2.664, 0.307], [-4.615, 7.993, 2.2], [-3.077, 5.329, 2.2], [-1.538, 7.993, 2.2], [-1.538, 2.664, 2.2], [0.0, 5.329, 2.2], [0.0, 0.0, 2.2], [1.538, 2.664, 2.2], [0.0, 1.776, 2.831], [-6.153, 7.105, 2.831], [-4.615, 9.77, 2.831], [0.0, 7.105, 2.831], [-3.077, 7.105, 2.831], [1.538, 4.441, 2.831], [-1.538, 4.441, 2.831], [0.003, 1.775, 4.724], [-6.154, 7.105, 4.722], [-4.616, 9.769, 4.721], [0.002, 7.104, 4.719], [-3.076, 7.106, 4.718], [1.542, 4.438, 4.722], [-1.536, 4.436, 4.717], [1.539, 0.886, 5.355], [-4.613, 6.219, 5.343], [-3.081, 8.884, 5.346], [-3.074, 3.548, 5.346], [-1.538, 6.212, 5.331], [3.082, 3.549, 5.352], [0.005, 3.551, 5.346], [-1.54, 6.2, 7.212], [-4.613, 6.219, 7.232], [-3.087, 8.882, 7.237], [0.008, 3.558, 7.237], [3.094, 3.549, 7.245], [-3.079, 3.546, 7.239], [-6.145, 8.878, 7.252], [-1.547, 7.979, 7.804], [-3.075, 5.322, 7.841], [-1.522, 2.66, 7.848], [1.548, 2.669, 7.862], [-0.008, 5.33, 7.856], [-4.614, 7.993, 7.88], [-7.679, 7.991, 7.888], [-1.576, 7.961, 9.662], [-3.123, 5.349, 9.741], [-1.532, 2.679, 9.736], [1.58, 2.672, 9.754], [-0.04, 5.365, 9.768], [-4.61, 7.943, 9.806], [-7.629, 7.964, 9.809], [-3.078, 3.537, 10.348], [-4.66, 6.169, 10.352], [0.002, 3.578, 10.406], [-1.579, 6.218, 10.43], [-3.044, 8.844, 10.434], [3.114, 3.554, 10.432], [1.572, 0.926, 10.466], [1.455, 4.514, 11.738], [0.002, 1.922, 12.201], [-1.195, 7.983, 12.327], [-4.411, 9.449, 12.355], [-2.143, 4.587, 12.345], [0.268, 5.334, 13.717], [-3.757, 6.872, 13.767], [-6.277, 7.853, 13.826], [2.394, 4.139, 13.868], [-0.678, 3.23, 14.834], [-4.42, 4.79, 14.825], [1.604, 2.087, 14.871], [-2.359, 8.492, 14.904], [-1.904, 5.722, 15.914], [4.17, 3.006, 15.975], [1.392, 4.953, 16.334], [-4.83, 7.541, 16.335], [1.674, 2.094, 17.36], [-4.451, 4.78, 17.321], [-0.689, 3.188, 17.345], [-2.303, 8.513, 17.358], [-0.606, 5.418, 18.537], [-6.801, 8.072, 18.628], [-3.004, 6.472, 18.559], [3.135, 3.814, 18.574], [-2.697, 3.682, 19.606], [-4.266, 9.006, 19.663], [0.633, 2.862, 19.962], [-0.934, 8.243, 19.954], [-6.76, 8.089, 21.147], [-0.661, 5.433, 21.012], [3.202, 3.766, 21.055], [-3.056, 6.453, 21.021]]}}, {"contact_face": "(001)", "contact_strains_percent": [2.8, -4.6], "area_angstrom2": 57.4, "formula": "C63Cu27Si64Y16", "electron_barrier_eV": 1.81, "hole_barrier_eV": 1.09, "interface_energy_J_per_m2": 1.13, "rough_electron_barrier_at_the_opposite_face_eV": 1.07, "k_mesh": [4, 4, 1], "largest_force_eV_per_angstrom": 0.079, "relaxation_settled": true, "thickest_mixed_layer_angstrom": 0.5, "contact_atoms": 43, "contact_atoms_over_3.6_angstrom_from_the_semiconductors": 28, "structure_from_the_learned_potential": {"lattice_angstrom": [[6.153, 5.329, 0.0], [-7.692, 2.664, 0.0], [-0.647, 1.218, 36.992]], "species": ["Cu", "Cu", "Cu", "Cu", "Y", "Y", "Y", "Y", "Cu", "Si", "Cu", "Cu", "Si", "Si", "Si", "Si", "Si", "Si", "Si", "C", "C", "C", "C", "C", "C", "C", "Si", "Si", "Si", "Si", "Si", "Si", "Si", "C", "C", "C", "C", "C", "C", "C", "Si", "Si", "Si", "Si", "Si", "Si", "Si", "C", "C", "C", "C", "C", "C", "C", "Si", "Si", "Si", "Si", "Si", "Si", "Si", "C", "C", "C", "C", "C", "C", "C", "Si", "Si", "Si", "Si", "Si", "Si", "Si", "C", "C", "C", "C", "C", "C", "C", "Si", "Si", "Si", "Si", "Si", "Si", "Si", "C", "C", "C", "C", "C", "C", "C", "Si", "Si", "Si", "Si", "Si", "Si", "Si", "C", "C", "C", "C", "C", "C", "C", "Si", "Si", "Si", "Si", "Si", "Si", "Si", "C", "C", "C", "C", "C", "C", "C", "Si", "Si", "Si", "Si", "Si", "Si", "Si", "C", "C", "C", "C", "C", "C", "C", "Y", "Y", "Y", "Y", "Cu", "Cu", "Cu", "Cu", "Cu", "Cu", "Cu", "Cu", "Y", "Y", "Y", "Y", "Cu", "Cu", "Cu", "Cu", "Cu", "Cu", "Cu", "Cu", "Y", "Y", "Y", "Y", "Cu", "Cu", "Cu", "Cu"], "cartesian_positions_angstrom": [[0.756, 3.1, -14.748], [-2.344, 6.835, -14.748], [1.594, 5.595, -14.729], [-3.153, 4.389, -14.596], [-2.22, 1.676, -13.986], [-5.642, 3.004, -13.667], [-0.671, 4.986, -13.165], [3.025, 3.622, -12.901], [0.158, 2.047, -12.7], [5.538, 5.009, -12.582], [1.707, 6.25, -12.118], [-3.152, 3.606, -12.112], [-4.64, 4.403, -10.441], [-0.008, 7.087, -10.452], [1.5, 4.485, -10.418], [-0.003, 1.773, -10.401], [4.686, 4.481, -10.374], [-3.059, 1.781, -10.372], [-1.582, 4.416, -10.352], [3.083, 3.566, -9.885], [-6.168, 3.532, -9.791], [-0.006, 3.557, -9.764], [1.541, 6.234, -9.724], [-1.521, 6.202, -9.744], [-3.11, 3.545, -9.711], [-1.532, 0.909, -9.732], [3.079, 3.558, -7.917], [-6.155, 3.542, -7.885], [-0.002, 3.556, -7.871], [1.537, 6.223, -7.85], [-1.527, 6.214, -7.861], [-1.536, 0.898, -7.852], [-3.089, 3.552, -7.841], [1.547, 2.664, -7.282], [3.078, 5.324, -7.261], [-3.082, 5.338, -7.264], [-1.536, 7.995, -7.25], [-1.538, 2.673, -7.24], [0.005, 5.327, -7.24], [-4.623, 2.665, -7.236], [-4.618, 2.666, -5.343], [-3.079, 5.335, -5.356], [-1.536, 2.667, -5.345], [0.002, 5.327, -5.346], [0.002, 0.002, -5.35], [1.544, 2.665, -5.363], [3.077, 5.325, -5.354], [-6.154, 3.557, -4.722], [3.076, 3.552, -4.724], [-3.077, 3.557, -4.723], [-1.538, 6.217, -4.723], [-1.539, 0.887, -4.724], [0.005, 3.55, -4.723], [1.54, 6.217, -4.721], [-6.153, 3.553, -2.831], [3.077, 3.553, -2.831], [-3.077, 3.553, -2.831], [-1.538, 6.217, -2.831], [-1.538, 0.888, -2.831], [0.0, 3.553, -2.831], [1.538, 6.217, -2.831], [0.0, 1.776, -2.204], [1.538, 4.441, -2.204], [-4.615, 4.441, -2.204], [4.615, 4.441, -2.204], [-3.077, 1.776, -2.204], [-1.538, 4.441, -2.204], [0.0, 7.105, -2.204], [0.0, 1.776, -0.317], [1.538, 4.441, -0.317], [-4.615, 4.441, -0.317], [4.615, 4.441, -0.317], [-3.077, 1.776, -0.317], [-1.538, 4.441, -0.317], [0.0, 7.105, -0.317], [-4.615, 2.664, 0.307], [-3.077, 5.329, 0.307], [-1.538, 2.664, 0.307], [0.0, 5.329, 0.307], [0.0, 0.0, 0.307], [1.538, 2.664, 0.307], [3.077, 5.329, 0.307], [-4.615, 2.664, 2.2], [-3.077, 5.329, 2.2], [-1.538, 2.664, 2.2], [0.0, 5.329, 2.2], [0.0, 0.0, 2.2], [1.538, 2.664, 2.2], [3.077, 5.329, 2.2], [0.0, 1.776, 2.831], [1.538, 4.441, 2.831], [-4.615, 4.441, 2.831], [4.615, 4.441, 2.831], [-3.077, 1.776, 2.831], [-1.538, 4.441, 2.831], [0.0, 7.105, 2.831], [-0.002, 1.77, 4.721], [1.54, 4.436, 4.723], [-4.616, 4.439, 4.726], [4.61, 4.439, 4.723], [-3.074, 1.774, 4.722], [-1.538, 4.44, 4.722], [0.001, 7.105, 4.724], [-6.156, 3.553, 5.352], [3.075, 3.549, 5.358], [-3.075, 3.552, 5.345], [-1.543, 6.22, 5.341], [-1.539, 0.883, 5.353], [0.001, 3.544, 5.341], [1.543, 6.213, 5.343], [-1.549, 6.227, 7.23], [0.004, 3.534, 7.231], [1.548, 6.211, 7.233], [-3.077, 3.553, 7.235], [-6.158, 3.562, 7.25], [-1.536, 0.875, 7.252], [3.076, 3.548, 7.262], [-0.012, 5.321, 7.792], [-4.62, 2.665, 7.831], [-1.54, 2.655, 7.849], [-3.07, 5.325, 7.863], [3.084, 5.32, 7.882], [-7.687, 2.665, 7.879], [1.538, 2.669, 7.892], [-0.04, 5.305, 9.654], [-4.63, 2.626, 9.724], [-1.58, 2.665, 9.747], [-3.045, 5.283, 9.779], [3.054, 5.344, 9.807], [-7.644, 2.683, 9.806], [1.542, 2.697, 9.837], [1.496, 6.201, 10.314], [-3.102, 3.512, 10.386], [-0.03, 3.588, 10.41], [-1.516, 6.217, 10.418], [-6.128, 3.576, 10.434], [3.112, 3.528, 10.451], [-1.521, 0.892, 10.456], [4.568, 4.4, 12.146], [0.335, 5.708, 12.314], [-4.539, 3.897, 12.305], [-0.609, 2.32, 12.408], [2.036, 3.802, 13.657], [2.875, 6.269, 13.683], [-1.962, 4.834, 13.685], [-7.002, 2.616, 13.679], [-5.087, 1.912, 14.835], [-1.273, 0.507, 14.871], [0.004, 4.166, 14.855], [-3.806, 5.652, 14.871], [-2.571, 3.037, 15.757], [1.339, 1.753, 15.781], [-1.354, 6.376, 16.272], [2.436, 5.076, 16.347], [-4.928, 2.374, 17.276], [-1.075, 1.074, 17.275], [-0.171, 3.696, 17.295], [-3.978, 5.087, 17.282], [-2.084, 4.35, 18.6], [1.784, 3.126, 18.594], [-6.868, 3.026, 18.564], [-2.984, 1.75, 18.594], [0.508, 5.719, 19.464], [4.438, 4.368, 19.442], [-4.534, 3.747, 20.03], [-0.579, 2.362, 20.148], [-1.864, 5.038, 21.028], [2.085, 3.762, 21.036], [2.899, 6.285, 20.928], [-0.924, 7.715, 21.02]]}, "structure_relaxed_in_r2scan": {"lattice_angstrom": [[6.153, 5.329, 0.0], [-7.692, 2.664, 0.0], [-0.613, 1.222, 37.04]], "species": ["Cu", "Cu", "Cu", "Cu", "Y", "Y", "Y", "Y", "Cu", "Si", "Cu", "Cu", "Si", "Si", "Si", "Si", "Si", "Si", "Si", "C", "C", "C", "C", "C", "C", "C", "Si", "Si", "Si", "Si", "Si", "Si", "Si", "C", "C", "C", "C", "C", "C", "C", "Si", "Si", "Si", "Si", "Si", "Si", "Si", "C", "C", "C", "C", "C", "C", "C", "Si", "Si", "Si", "Si", "Si", "Si", "Si", "C", "C", "C", "C", "C", "C", "C", "Si", "Si", "Si", "Si", "Si", "Si", "Si", "C", "C", "C", "C", "C", "C", "C", "Si", "Si", "Si", "Si", "Si", "Si", "Si", "C", "C", "C", "C", "C", "C", "C", "Si", "Si", "Si", "Si", "Si", "Si", "Si", "C", "C", "C", "C", "C", "C", "C", "Si", "Si", "Si", "Si", "Si", "Si", "Si", "C", "C", "C", "C", "C", "C", "C", "Si", "Si", "Si", "Si", "Si", "Si", "Si", "C", "C", "C", "C", "C", "C", "C", "Y", "Y", "Y", "Y", "Cu", "Cu", "Cu", "Cu", "Cu", "Cu", "Cu", "Cu", "Y", "Y", "Y", "Y", "Cu", "Cu", "Cu", "Cu", "Cu", "Cu", "Cu", "Cu", "Y", "Y", "Y", "Y", "Cu", "Cu", "Cu", "Cu"], "cartesian_positions_angstrom": [[0.704, 3.028, -14.736], [-2.371, 6.91, -14.77], [1.56, 5.604, -14.778], [-3.188, 4.389, -14.637], [-2.247, 1.662, -13.975], [-5.681, 2.984, -13.659], [-0.703, 5.007, -13.181], [2.993, 3.606, -12.852], [0.132, 2.027, -12.654], [5.486, 5.002, -12.62], [1.69, 6.238, -12.149], [-3.181, 3.622, -12.163], [-4.63, 4.395, -10.441], [0.018, 7.078, -10.464], [1.497, 4.494, -10.417], [0.012, 1.799, -10.388], [4.702, 4.481, -10.396], [-3.06, 1.766, -10.385], [-1.569, 4.417, -10.386], [3.09, 3.564, -9.899], [-6.159, 3.529, -9.783], [-0.002, 3.565, -9.742], [1.546, 6.235, -9.706], [-1.513, 6.202, -9.747], [-3.094, 3.536, -9.717], [-1.523, 0.906, -9.74], [3.084, 3.557, -7.922], [-6.149, 3.54, -7.885], [0.002, 3.561, -7.86], [1.542, 6.225, -7.841], [-1.521, 6.215, -7.866], [-1.532, 0.896, -7.86], [-3.081, 3.548, -7.845], [1.552, 2.664, -7.277], [3.084, 5.322, -7.257], [-3.077, 5.336, -7.266], [-1.534, 7.994, -7.245], [-1.534, 2.669, -7.235], [0.007, 5.33, -7.229], [-4.616, 2.668, -7.228], [-4.615, 2.666, -5.342], [-3.078, 5.334, -5.358], [-1.535, 2.665, -5.345], [0.002, 5.328, -5.342], [0.004, 0.001, -5.351], [1.547, 2.665, -5.363], [3.081, 5.323, -5.354], [-6.152, 3.556, -4.722], [3.078, 3.552, -4.724], [-3.074, 3.557, -4.722], [-1.538, 6.217, -4.722], [-1.537, 0.887, -4.723], [0.007, 3.55, -4.723], [1.543, 6.216, -4.72], [-6.153, 3.553, -2.831], [3.077, 3.553, -2.831], [-3.077, 3.553, -2.831], [-1.538, 6.217, -2.831], [-1.538, 0.888, -2.831], [0.0, 3.553, -2.831], [1.538, 6.217, -2.831], [0.0, 1.776, -2.204], [1.538, 4.441, -2.204], [-4.615, 4.441, -2.204], [4.615, 4.441, -2.204], [-3.077, 1.776, -2.204], [-1.538, 4.441, -2.204], [0.0, 7.105, -2.204], [0.0, 1.776, -0.317], [1.538, 4.441, -0.317], [-4.615, 4.441, -0.317], [4.615, 4.441, -0.317], [-3.077, 1.776, -0.317], [-1.538, 4.441, -0.317], [0.0, 7.105, -0.317], [-4.615, 2.664, 0.307], [-3.077, 5.329, 0.307], [-1.538, 2.664, 0.307], [0.0, 5.329, 0.307], [0.0, 0.0, 0.307], [1.538, 2.664, 0.307], [3.077, 5.329, 0.307], [-4.615, 2.664, 2.2], [-3.077, 5.329, 2.2], [-1.538, 2.664, 2.2], [0.0, 5.329, 2.2], [0.0, 0.0, 2.2], [1.538, 2.664, 2.2], [3.077, 5.329, 2.2], [0.0, 1.776, 2.831], [1.538, 4.441, 2.831], [-4.615, 4.441, 2.831], [4.615, 4.441, 2.831], [-3.077, 1.776, 2.831], [-1.538, 4.441, 2.831], [0.0, 7.105, 2.831], [-0.001, 1.772, 4.72], [1.54, 4.437, 4.722], [-4.616, 4.441, 4.725], [4.611, 4.44, 4.722], [-3.073, 1.775, 4.722], [-1.537, 4.44, 4.72], [0.001, 7.107, 4.723], [-6.156, 3.554, 5.348], [3.075, 3.55, 5.354], [-3.074, 3.552, 5.342], [-1.542, 6.22, 5.337], [-1.538, 0.884, 5.351], [0.001, 3.545, 5.339], [1.544, 6.214, 5.341], [-1.549, 6.225, 7.222], [0.004, 3.535, 7.226], [1.547, 6.214, 7.23], [-3.076, 3.552, 7.231], [-6.156, 3.561, 7.243], [-1.535, 0.877, 7.249], [3.075, 3.548, 7.255], [-0.01, 5.323, 7.793], [-4.62, 2.668, 7.832], [-1.537, 2.656, 7.853], [-3.071, 5.326, 7.855], [3.084, 5.32, 7.88], [-7.687, 2.663, 7.87], [1.537, 2.668, 7.884], [-0.036, 5.304, 9.643], [-4.625, 2.623, 9.723], [-1.58, 2.673, 9.745], [-3.049, 5.274, 9.761], [3.048, 5.344, 9.799], [-7.645, 2.679, 9.788], [1.535, 2.688, 9.822], [1.5, 6.203, 10.314], [-3.096, 3.512, 10.387], [-0.022, 3.594, 10.418], [-1.519, 6.207, 10.41], [-6.139, 3.567, 10.435], [3.104, 3.516, 10.445], [-1.521, 0.893, 10.454], [4.57, 4.406, 12.081], [0.312, 5.704, 12.274], [-4.555, 3.909, 12.27], [-0.625, 2.313, 12.375], [2.041, 3.83, 13.665], [2.887, 6.299, 13.659], [-1.955, 4.866, 13.698], [-7.02, 2.582, 13.71], [-5.083, 1.899, 14.809], [-1.289, 0.501, 14.86], [0.018, 4.204, 14.839], [-3.788, 5.701, 14.858], [-2.561, 3.044, 15.76], [1.344, 1.774, 15.778], [-1.333, 6.396, 16.324], [2.429, 5.088, 16.39], [-4.936, 2.366, 17.288], [-1.077, 1.063, 17.284], [-0.159, 3.727, 17.301], [-3.966, 5.125, 17.279], [-2.082, 4.377, 18.588], [1.789, 3.116, 18.59], [-6.868, 3.02, 18.573], [-2.992, 1.727, 18.574], [0.509, 5.697, 19.523], [4.446, 4.362, 19.514], [-4.522, 3.725, 20.063], [-0.598, 2.352, 20.15], [-1.867, 4.993, 21.07], [2.046, 3.696, 21.075], [2.905, 6.32, 20.934], [-0.924, 7.739, 21.039]]}}, {"contact_face": "(121)", "contact_strains_percent": [1.3, -4.2], "area_angstrom2": 41.0, "formula": "C45Cu18Si46Y10", "electron_barrier_eV": 1.58, "hole_barrier_eV": 1.33, "interface_energy_J_per_m2": 1.29, "rough_electron_barrier_at_the_opposite_face_eV": 0.82, "k_mesh": [6, 4, 1], "largest_force_eV_per_angstrom": 0.061, "relaxation_settled": true, "thickest_mixed_layer_angstrom": 0.1, "contact_atoms": 28, "contact_atoms_over_3.6_angstrom_from_the_semiconductors": 17, "structure_from_the_learned_potential": {"lattice_angstrom": [[4.615, 2.664, 0.0], [-6.153, 5.329, 0.0], [4.784, -1.12, 35.184]], "species": ["Y", "Cu", "Cu", "Cu", "Y", "Cu", "Y", "Si", "Cu", "Si", "Si", "Si", "Si", "Si", "C", "C", "C", "C", "C", "Si", "Si", "Si", "Si", "Si", "C", "C", "C", "C", "C", "Si", "Si", "Si", "Si", "Si", "C", "C", "C", "C", "C", "Si", "Si", "Si", "Si", "Si", "C", "C", "C", "C", "C", "Si", "Si", "Si", "Si", "Si", "C", "C", "C", "C", "C", "Si", "Si", "Si", "Si", "Si", "C", "C", "C", "C", "C", "Si", "Si", "Si", "Si", "Si", "C", "C", "C", "C", "C", "Si", "Si", "Si", "Si", "Si", "C", "C", "C", "C", "C", "Si", "Si", "Si", "Si", "Si", "C", "C", "C", "C", "C", "Cu", "Cu", "Y", "Y", "Cu", "Cu", "Cu", "Y", "Y", "Cu", "Cu", "Cu", "Cu", "Y", "Y", "Cu", "Cu", "Cu", "Cu", "Y"], "cartesian_positions_angstrom": [[1.089, 2.669, -15.299], [-1.798, 2.682, -15.257], [-5.14, 4.929, -14.531], [-0.707, 4.197, -13.607], [-0.938, 0.853, -12.911], [-3.975, 6.408, -12.822], [-3.286, 3.481, -12.789], [0.865, 3.043, -12.423], [-1.578, 6.118, -12.324], [-3.074, 7.028, -10.452], [-1.501, 4.487, -10.436], [-4.724, 4.47, -10.435], [1.531, 4.36, -10.38], [0.07, 1.862, -10.321], [-3.096, 3.548, -9.909], [3.126, 3.534, -9.851], [1.545, 0.89, -9.736], [-1.562, 6.21, -9.694], [-0.022, 3.594, -9.676], [-3.085, 3.553, -7.922], [3.094, 3.547, -7.895], [-4.608, 6.214, -7.852], [-1.543, 6.218, -7.835], [-0.007, 3.57, -7.822], [-1.554, 2.66, -7.274], [1.55, 2.67, -7.26], [-3.076, 5.313, -7.254], [-0.0, 0.006, -7.243], [0.007, 5.347, -7.242], [-3.076, 5.321, -5.35], [-1.545, 2.663, -5.357], [0.006, 5.336, -5.345], [-0.001, 0.005, -5.345], [1.545, 2.666, -5.352], [1.541, 0.888, -4.725], [-3.074, 3.552, -4.718], [-1.54, 6.218, -4.725], [3.076, 3.556, -4.722], [-0.001, 3.552, -4.732], [1.538, 0.888, -2.831], [-3.077, 3.553, -2.831], [-1.538, 6.217, -2.831], [3.077, 3.553, -2.831], [0.0, 3.553, -2.831], [0.0, 1.776, -2.204], [-4.615, 4.441, -2.204], [-3.077, 7.105, -2.204], [1.538, 4.441, -2.204], [-1.538, 4.441, -2.204], [0.0, 1.776, -0.317], [-4.615, 4.441, -0.317], [-3.077, 7.105, -0.317], [1.538, 4.441, -0.317], [-1.538, 4.441, -0.317], [-3.077, 5.329, 0.307], [-1.538, 2.664, 0.307], [0.0, 5.329, 0.307], [0.0, 0.0, 0.307], [1.538, 2.664, 0.307], [-3.077, 5.329, 2.2], [-1.538, 2.664, 2.2], [0.0, 5.329, 2.2], [0.0, 0.0, 2.2], [1.538, 2.664, 2.2], [0.0, 1.776, 2.831], [-4.615, 4.441, 2.831], [-3.077, 7.105, 2.831], [1.538, 4.441, 2.831], [-1.538, 4.441, 2.831], [-0.001, 1.776, 4.721], [-4.613, 4.439, 4.72], [-3.075, 7.104, 4.72], [1.535, 4.438, 4.722], [-1.539, 4.437, 4.722], [1.539, 0.889, 5.343], [-3.077, 3.547, 5.352], [-1.535, 6.214, 5.343], [3.075, 3.553, 5.347], [-0.004, 3.549, 5.356], [-1.528, 6.208, 7.23], [3.075, 3.553, 7.235], [1.54, 0.892, 7.229], [-3.081, 3.542, 7.246], [-0.008, 3.551, 7.252], [-3.07, 5.329, 7.827], [-6.152, 5.325, 7.835], [1.536, 2.669, 7.859], [-1.544, 2.656, 7.882], [-0.002, 5.319, 7.885], [-3.095, 5.338, 9.707], [-1.525, 7.965, 9.718], [1.554, 2.698, 9.755], [-1.563, 2.648, 9.799], [0.03, 5.311, 9.812], [-4.602, 6.213, 10.335], [-3.09, 3.592, 10.396], [-1.542, 6.205, 10.389], [3.105, 3.527, 10.422], [-0.018, 3.534, 10.456], [-2.911, 7.132, 11.898], [-4.72, 4.338, 11.96], [0.262, 1.73, 12.151], [-1.758, 4.482, 12.242], [2.233, 3.838, 12.886], [-3.881, 5.704, 13.901], [-1.179, 2.648, 14.552], [0.613, 5.444, 14.68], [4.136, 2.416, 14.781], [1.25, 2.529, 14.815], [-2.109, 4.777, 15.413], [2.406, 3.958, 16.53], [-1.068, 6.186, 17.15], [-4.014, 6.161, 17.113], [-0.289, 3.372, 17.356], [-3.219, 3.376, 17.399], [4.041, 2.93, 17.982], [-2.126, 4.776, 19.146], [0.565, 1.737, 19.644], [2.292, 4.478, 19.746]]}, "structure_relaxed_in_r2scan": {"lattice_angstrom": [[4.615, 2.664, 0.0], [-6.153, 5.329, 0.0], [4.799, -1.106, 35.303]], "species": ["Y", "Cu", "Cu", "Cu", "Y", "Cu", "Y", "Si", "Cu", "Si", "Si", "Si", "Si", "Si", "C", "C", "C", "C", "C", "Si", "Si", "Si", "Si", "Si", "C", "C", "C", "C", "C", "Si", "Si", "Si", "Si", "Si", "C", "C", "C", "C", "C", "Si", "Si", "Si", "Si", "Si", "C", "C", "C", "C", "C", "Si", "Si", "Si", "Si", "Si", "C", "C", "C", "C", "C", "Si", "Si", "Si", "Si", "Si", "C", "C", "C", "C", "C", "Si", "Si", "Si", "Si", "Si", "C", "C", "C", "C", "C", "Si", "Si", "Si", "Si", "Si", "C", "C", "C", "C", "C", "Si", "Si", "Si", "Si", "Si", "C", "C", "C", "C", "C", "Cu", "Cu", "Y", "Y", "Cu", "Cu", "Cu", "Y", "Y", "Cu", "Cu", "Cu", "Cu", "Y", "Y", "Cu", "Cu", "Cu", "Cu", "Y"], "cartesian_positions_angstrom": [[1.112, 2.679, -15.316], [-1.784, 2.631, -15.244], [-5.064, 4.956, -14.647], [-0.685, 4.137, -13.576], [-0.853, 0.812, -12.981], [-3.908, 6.437, -12.872], [-3.286, 3.531, -12.78], [0.949, 3.045, -12.442], [-1.548, 6.059, -12.339], [-3.068, 7.037, -10.463], [-1.508, 4.501, -10.427], [-4.744, 4.465, -10.446], [1.52, 4.362, -10.376], [0.058, 1.859, -10.348], [-3.101, 3.551, -9.912], [3.113, 3.541, -9.834], [1.535, 0.894, -9.743], [-1.572, 6.215, -9.668], [-0.031, 3.589, -9.676], [-3.09, 3.553, -7.923], [3.09, 3.547, -7.892], [-4.615, 6.214, -7.865], [-1.551, 6.218, -7.827], [-0.015, 3.569, -7.826], [-1.558, 2.661, -7.268], [1.543, 2.669, -7.257], [-3.086, 5.313, -7.248], [-0.004, 0.007, -7.236], [0.002, 5.344, -7.237], [-3.082, 5.319, -5.35], [-1.55, 2.663, -5.358], [0.003, 5.337, -5.345], [-0.004, 0.006, -5.345], [1.542, 2.666, -5.354], [1.538, 0.889, -4.723], [-3.077, 3.552, -4.715], [-1.544, 6.218, -4.725], [3.074, 3.556, -4.721], [-0.004, 3.552, -4.733], [1.538, 0.888, -2.831], [-3.077, 3.553, -2.831], [-1.538, 6.217, -2.831], [3.077, 3.553, -2.831], [0.0, 3.553, -2.831], [0.0, 1.776, -2.204], [-4.615, 4.441, -2.204], [-3.077, 7.105, -2.204], [1.538, 4.441, -2.204], [-1.538, 4.441, -2.204], [0.0, 1.776, -0.317], [-4.615, 4.441, -0.317], [-3.077, 7.105, -0.317], [1.538, 4.441, -0.317], [-1.538, 4.441, -0.317], [-3.077, 5.329, 0.307], [-1.538, 2.664, 0.307], [0.0, 5.329, 0.307], [0.0, 0.0, 0.307], [1.538, 2.664, 0.307], [-3.077, 5.329, 2.2], [-1.538, 2.664, 2.2], [0.0, 5.329, 2.2], [0.0, 0.0, 2.2], [1.538, 2.664, 2.2], [0.0, 1.776, 2.831], [-4.615, 4.441, 2.831], [-3.077, 7.105, 2.831], [1.538, 4.441, 2.831], [-1.538, 4.441, 2.831], [-0.006, 1.778, 4.72], [-4.618, 4.441, 4.719], [-3.08, 7.106, 4.719], [1.53, 4.44, 4.721], [-1.545, 4.439, 4.721], [1.533, 0.892, 5.339], [-3.084, 3.548, 5.349], [-1.539, 6.216, 5.338], [3.069, 3.554, 5.341], [-0.01, 3.552, 5.351], [-1.54, 6.21, 7.224], [3.064, 3.555, 7.229], [1.529, 0.894, 7.227], [-3.09, 3.545, 7.244], [-0.018, 3.556, 7.248], [-3.08, 5.332, 7.826], [-6.166, 5.326, 7.827], [1.524, 2.674, 7.854], [-1.553, 2.657, 7.875], [-0.014, 5.325, 7.882], [-3.112, 5.337, 9.707], [-1.543, 7.974, 9.711], [1.543, 2.696, 9.747], [-1.576, 2.648, 9.795], [0.008, 5.319, 9.806], [-4.624, 6.212, 10.317], [-3.11, 3.592, 10.393], [-1.562, 6.217, 10.395], [3.088, 3.527, 10.418], [-0.032, 3.54, 10.454], [-2.864, 7.161, 11.949], [-4.761, 4.32, 12.054], [0.294, 1.756, 12.139], [-1.781, 4.482, 12.212], [2.308, 3.829, 12.904], [-3.848, 5.699, 13.93], [-1.134, 2.678, 14.55], [0.661, 5.413, 14.68], [4.184, 2.421, 14.808], [1.302, 2.48, 14.863], [-2.061, 4.778, 15.432], [2.44, 3.934, 16.602], [-1.011, 6.186, 17.19], [-3.94, 6.146, 17.194], [-0.243, 3.365, 17.392], [-3.166, 3.358, 17.452], [4.104, 2.925, 18.054], [-2.104, 4.786, 19.217], [0.628, 1.769, 19.719], [2.389, 4.477, 19.828]]}}], "notes_on_the_results": {"notes": ["in 1 of its 4 cells the two crystals have mixed, so the interface isn't abrupt: the barrier there is that of the mixed layer found, and not of the contact's own crystal and face, and the interface energy includes the heat of that reaction, as far as this thin cell and short search let it go", "the search could add or remove atoms at the chemical potentials given, as if from a reservoir, and the interface energy includes what that gained; had the two crystals been their only source, with pure elements left over, the same cells would give 1.43 J/m², or less if those elements reacted in turn"]}, "run_times": ["structure search with the learned potential PET-MAD, 8 runs (118 to 196 atoms): 501 to 1,236 s each on 16 vCPUs (AMD EPYC).", "r²SCAN relaxation in our DFT code, 4 runs (118 to 171 atoms): 137 to 420 s each on 16 vCPUs (AMD EPYC, Intel Xeon).", "r²SCAN single point in our DFT code (118 atoms): 412 s on 16 vCPUs (AMD EPYC).", "r²SCAN single point in our DFT code, 3 runs (119 to 171 atoms): 140 to 300 s each on 16 vCPUs (AMD EPYC, Intel Xeon)."]}